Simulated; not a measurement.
{"subject": "A step of wet etching: the Ge–O bond of GeF₃–OSi(OH)₃, attacked in water by water, with 3 further water molecules", "context": "The cluster is a free molecule that stands for one site of a silicate of Ge, with no lattice to hold it. The etchant is met in rinses and every aqueous bath. Clusters and etchants are crossed systematically, so this needn't be a workable etch, and one step's rate isn't a film's etch rate.", "cluster_smiles": "O[Si](O)(O)[O:2][Ge:1]([F])([F])[F]", "etchant_smiles": "[OH2:3]", "numbered_atoms": "1 is the centre, 2 leaves it, and 3 or an atom like it attacks. Protons on N, O, S and halogens are free to move, so the names are of the starting forms.", "total_charge": 0, "method": {"search": "A learned potential (OrbMol-v2), with a correction for the solvent that we fitted to DFT, searched at random for the complexes, intermediates and saddles, with protons passing directly or by way of the other molecules. It kept only paths on which the named etchant breaks the named bond, though a water may bind the centre too, and which leave the cluster's other bonds whole. So an attack by another of the molecules, on another bond or on a capping group may be faster. Most of that search ran on a quicker network that we taught to copy the potential, which then refined the lowest. All structures are closed shells, so no path by way of radicals, or of the solid's own electrons and holes, was searched.", "structures_and_vibrations": "B3LYP-D4 in PySCF, in a C-PCM continuum of water with SMD's radii (but at least 2 Å for metals), then converged the lowest candidates, followed each saddle downhill to both its ends by relaxations in short steps, and gave the vibrations, by differences of its forces. Its basis is def2-SVP on H to F, and def2-TZVP on heavier atoms without the main groups' f functions, with diffuse functions on N, chalcogens and halogens. Every structure, vibration and energy here is from DFT or beyond. ", "energies": "Final energies are single points by PySCF, in the def2-TZVPD basis with density fitting, in SMD's continuum of water at 25 °C, with SMD18's radii for Br and I and at least 2 Å for each metal. Elements past Kr have def2's scalar-relativistic core potentials, and there is no other relativity, no spin–orbit coupling and no counterpoise correction. The second continuum is C-PCM, with 1.2 times the van der Waals radii (1.32 Å for H, and at least 2.4 Å for metals) and no surface tensions. The values in a vacuum are on the same structures. There most ions with two or more negative charges don't bind their last electrons, which only the basis holds in. CCSD(T) is a composite estimate of its basis limit in a vacuum, with ωB97M-V's solvation energy added: Hartree–Fock in quadruple zeta, MP2's correlation extrapolated from triple and quadruple zeta (both by PySCF), and Psi4's DLPNO-CCSD(T) less its local MP2 in triple zeta, with its normal cut-offs, but for a tight one on pairs and looser ones on triples. The bases are jun-cc-pV(n+d)Z for H, B to F and Al to Cl, cc-pwCVnZ for the d block, and aug-cc-pwCVnZ less its highest diffuse shell for the heavier p block, with core potentials from Cu on. The d block's outer cores and the heavier p block's d shells are correlated, and other cores are frozen. On 14 small reactions of ours, the local approximation was 0.014 eV (0.6% of their mean size) from canonical CCSD(T) on average, and at most 0.04 eV (3%), and bound every complex a little too weakly.", "charges_and_bond_orders": "Charges, Wiberg's bond orders (both in intrinsic atomic orbitals) and frontier levels are ωB97M-V's in SMD. Atoms are numbered by their lines in that point's own structure, and angles are in degrees.", "free_energies": "A free energy adds to each method's energy the zero-point and thermal terms of a rigid rotor and harmonic oscillator, with Grimme's free-rotor entropy for soft modes, at 1 mol/L. Each state is the lowest arrangement that was found for it, with no symmetry number or entropy of conformers, so values are for one bond. Changes of conformer and of hydrogen bonds, the moves of protons away from an intermediate's centre or within the reactants' and products' complexes, and a metal's uptake of water are all taken to be fast.", "barriers_and_rates": "The barrier is the largest rise in free energy along the path, from the separate reactants, their complex, or any intermediate that is reached before that rise's top. B3LYP-D4, with estimated thermal terms, judges which minima off the path are so reached. But where such a minimum seemed deep enough to raise the barrier, and its way in lay within about 30 kJ/mol of that top, ωB97M-V at 25 °C settles it for all methods. Every method's barrier is along the path that is lowest by ωB97M-V, which needn't be its own lowest. Rates are Eyring's, with no tunnelling or recrossing. The continuum is that of pure water at 25 °C at every temperature, which is a rough stand-in for a hot or concentrated bath, and its own entropy is counted in the energy. Bringing molecules together costs a gas's entropy here, so a barrier from the separate reactants probably grows too fast with temperature, by roughly 15 kJ/mol in 100 K, and these rates give no reliable activation energy."}, "known_errors": "These calculations missed their check against measurements, in every method. On 31 measured rates of molecules in water, ωB97M-V's barriers are 13 kJ/mol (17%) off on average, which is over a hundredfold in rate. It orders 49 of 53 clearly different pairs of molecules' rates rightly, but its differences are about as far off as the measured ones are large. Against 19 etch rates of Si, Ge and their compounds, each taken as one site's barrier, it's 27 kJ/mol (30%) off, and orders only 16 of 21 clear pairs rightly, so it doesn't predict selectivities. Its 22 activation energies are 30 kJ/mol (51%) too low on average. No molecule tested an oxidation, fluoride's attack on Si, or any bond of Si or Ge but Si–O, and nothing tested HfO₂, ZrO₂, a low-k film or any III–V compound but AlN. In our own tests, three new searches in place of the one, with an earlier and less thorough way of following them up, moved 102 barriers by 4 kJ/mol (6%) on average, 13 of them by over 10, and by at most 26. Converging and vibrating the structures again in a triple-zeta basis on every atom moved 21 smaller cases' barriers by 1.2 kJ/mol (1.4%) on average, and by at most 4. The forces leave out the grid's response. Adding it, on a finer grid, moved 34 structures' free energies by 0.3 kJ/mol on average (0.4% of a typical barrier), and by at most 3.", "separate_reactants": {"about": "The zero of every level is the cluster alone at 1 mol/L, and the etchant together with its waters at 13.8 mol/L, which is pure water's 55.3 shared among such clusters, each in the continuum.", "cluster": {"centre": "Ge6", "centre's_charge": 2.02, "centre's_neighbours": [{"atoms": "Ge6–O5", "group": "O(Si), which leaves", "length_ang": 1.718, "bond_order": 0.82, "charge": -0.96, "hydrogen_bonds_accepted": 0}, {"atoms": "Ge6–F7", "group": "F", "length_ang": 1.729, "bond_order": 0.68, "charge": -0.54, "hydrogen_bonds_accepted": 0, "angle_from_the_leaving_atom": 113}, {"atoms": "Ge6–F8", "group": "F", "length_ang": 1.729, "bond_order": 0.68, "charge": -0.54, "hydrogen_bonds_accepted": 0, "angle_from_the_leaving_atom": 113}, {"atoms": "Ge6–F9", "group": "F", "length_ang": 1.726, "bond_order": 0.69, "charge": -0.54, "hydrogen_bonds_accepted": 0, "angle_from_the_leaving_atom": 110}], "highest_filled_eV": -11.735, "lowest_empty_eV": 0.111}, "etchant_with_its_waters": {"molecules": "4 H₂O", "highest_filled_eV": -11.552}}, "mechanism": "associative: the centre takes a new group, and the bond breaks afterwards", "lowest_path_found": [{"point": "the reactants' complex", "molecules": "GeSiH₃O₄F₃ + 4 H₂O", "free_energy_at_25_C_kJ_per_mol": {"ωB97M-V": 5.0, "PBE0-D3(BJ)": 0.6, "r²SCAN-D4": -1.7, "LC-ωPBE-D3(BJ)": 5.5, "ωB97M-V in C-PCM": 13.8}, "energy_without_thermal_terms_by_ωB97M-V_kJ_per_mol": -49.2, "centre": "Ge6", "centre's_charge": 2.0, "centre's_neighbours": [{"atoms": "Ge6–O5", "group": "O(Si), which leaves", "length_ang": 1.713, "bond_order": 0.85, "charge": -0.95, "hydrogen_bonds_accepted": 0}, {"atoms": "Ge6–F7", "group": "F", "length_ang": 1.732, "bond_order": 0.67, "charge": -0.54, "hydrogen_bonds_accepted": 0, "angle_from_the_leaving_atom": 115}, {"atoms": "Ge6–F8", "group": "F", "length_ang": 1.73, "bond_order": 0.68, "charge": -0.54, "hydrogen_bonds_accepted": 0, "angle_from_the_leaving_atom": 114}, {"atoms": "Ge6–F9", "group": "F", "length_ang": 1.729, "bond_order": 0.69, "charge": -0.54, "hydrogen_bonds_accepted": 0, "angle_from_the_leaving_atom": 110}], "imaginary_modes_counted_as_real_per_cm": ["21i"]}, {"point": "saddle 1", "what": "Between the two ends of its descents, Ge6–O10 forms.", "unstable_mode_per_cm": "58i", "that_mode_mostly_changes": ["Ge6–O10"], "free_energy_at_25_C_kJ_per_mol": {"ωB97M-V": 9.5, "PBE0-D3(BJ)": 6.9, "r²SCAN-D4": 3.8, "LC-ωPBE-D3(BJ)": 11.6, "ωB97M-V in C-PCM": 11.1}, "energy_without_thermal_terms_by_ωB97M-V_kJ_per_mol": -45.3, "centre": "Ge6", "centre's_charge": 2.0, "centre's_neighbours": [{"atoms": "Ge6–O5", "group": "O(Si), which leaves", "length_ang": 1.711, "bond_order": 0.85, "charge": -0.96, "hydrogen_bonds_accepted": 0}, {"atoms": "Ge6–F7", "group": "F", "length_ang": 1.729, "bond_order": 0.68, "charge": -0.54, "hydrogen_bonds_accepted": 0, "angle_from_the_leaving_atom": 113}, {"atoms": "Ge6–F8", "group": "F", "length_ang": 1.731, "bond_order": 0.68, "charge": -0.54, "hydrogen_bonds_accepted": 0, "angle_from_the_leaving_atom": 110}, {"atoms": "Ge6–F9", "group": "F", "length_ang": 1.732, "bond_order": 0.67, "charge": -0.53, "hydrogen_bonds_accepted": 0, "angle_from_the_leaving_atom": 116}, {"atoms": "Ge6–O10", "group": "OH₂", "length_ang": 3.352, "bond_order": 0, "charge": -0.77, "hydrogen_bonds_accepted": 1, "angle_from_the_leaving_atom": 77}]}, {"point": "intermediate 1", "what": "an adduct", "molecules": "GeSiH₅O₅F₃ + 3 H₂O", "free_energy_at_25_C_kJ_per_mol": {"ωB97M-V": -30.5, "PBE0-D3(BJ)": -30.2, "r²SCAN-D4": -38.4, "LC-ωPBE-D3(BJ)": -27.5, "ωB97M-V in C-PCM": -26.3}, "energy_without_thermal_terms_by_ωB97M-V_kJ_per_mol": -98.0, "centre": "Ge6", "centre's_charge": 1.91, "centre's_neighbours": [{"atoms": "Ge6–O5", "group": "O(Si), which leaves", "length_ang": 1.757, "bond_order": 0.73, "charge": -0.98, "hydrogen_bonds_accepted": 0}, {"atoms": "Ge6–F7", "group": "F", "length_ang": 1.798, "bond_order": 0.57, "charge": -0.6, "hydrogen_bonds_accepted": 0, "angle_from_the_leaving_atom": 97}, {"atoms": "Ge6–F8", "group": "F", "length_ang": 1.766, "bond_order": 0.62, "charge": -0.58, "hydrogen_bonds_accepted": 0, "angle_from_the_leaving_atom": 114}, {"atoms": "Ge6–F9", "group": "F", "length_ang": 1.769, "bond_order": 0.61, "charge": -0.58, "hydrogen_bonds_accepted": 0, "angle_from_the_leaving_atom": 120}, {"atoms": "Ge6–O12", "group": "OH₂", "length_ang": 1.96, "bond_order": 0.45, "charge": -0.69, "hydrogen_bonds_accepted": 0, "angle_from_the_leaving_atom": 95}]}, {"point": "saddle 2", "what": "Between the two ends of its descents, Ge6–O12 forms.", "unstable_mode_per_cm": "118i", "that_mode_mostly_changes": ["Ge6–O12"], "free_energy_at_25_C_kJ_per_mol": {"ωB97M-V": -19.2, "PBE0-D3(BJ)": -16.3, "r²SCAN-D4": -27.5, "LC-ωPBE-D3(BJ)": -16.0, "ωB97M-V in C-PCM": -19.3}, "energy_without_thermal_terms_by_ωB97M-V_kJ_per_mol": -81.2, "centre": "Ge6", "centre's_charge": 1.89, "centre's_neighbours": [{"atoms": "Ge6–O5", "group": "O(Si), which leaves", "length_ang": 1.771, "bond_order": 0.71, "charge": -0.98, "hydrogen_bonds_accepted": 0}, {"atoms": "Ge6–F7", "group": "F", "length_ang": 1.779, "bond_order": 0.6, "charge": -0.58, "hydrogen_bonds_accepted": 0, "angle_from_the_leaving_atom": 147}, {"atoms": "Ge6–F8", "group": "F", "length_ang": 1.799, "bond_order": 0.57, "charge": -0.6, "hydrogen_bonds_accepted": 0, "angle_from_the_leaving_atom": 92}, {"atoms": "Ge6–F9", "group": "F", "length_ang": 1.76, "bond_order": 0.61, "charge": -0.58, "hydrogen_bonds_accepted": 0, "angle_from_the_leaving_atom": 106}, {"atoms": "Ge6–O11", "group": "OH₂", "length_ang": 1.938, "bond_order": 0.48, "charge": -0.69, "hydrogen_bonds_accepted": 0, "angle_from_the_leaving_atom": 90}, {"atoms": "Ge6–O12", "group": "OH₂", "length_ang": 3.135, "bond_order": 0.04, "charge": -0.76, "hydrogen_bonds_accepted": 1, "angle_from_the_leaving_atom": 81}]}, {"point": "intermediate 2", "what": "an adduct", "molecules": "GeSiH₇O₆F₃ + 2 H₂O", "free_energy_at_25_C_kJ_per_mol": {"ωB97M-V": -58.4, "PBE0-D3(BJ)": -50.9, "r²SCAN-D4": -68.2, "LC-ωPBE-D3(BJ)": -53.4, "ωB97M-V in C-PCM": -54.6}, "energy_without_thermal_terms_by_ωB97M-V_kJ_per_mol": -127.1, "centre": "Ge6", "centre's_charge": 1.84, "centre's_neighbours": [{"atoms": "Ge6–O5", "group": "O(Si), which leaves", "length_ang": 1.814, "bond_order": 0.62, "charge": -1.0, "hydrogen_bonds_accepted": 0}, {"atoms": "Ge6–F7", "group": "F", "length_ang": 1.812, "bond_order": 0.54, "charge": -0.61, "hydrogen_bonds_accepted": 0, "angle_from_the_leaving_atom": 171}, {"atoms": "Ge6–F8", "group": "F", "length_ang": 1.802, "bond_order": 0.55, "charge": -0.61, "hydrogen_bonds_accepted": 0, "angle_from_the_leaving_atom": 95}, {"atoms": "Ge6–F9", "group": "F", "length_ang": 1.826, "bond_order": 0.52, "charge": -0.6, "hydrogen_bonds_accepted": 1, "angle_from_the_leaving_atom": 95}, {"atoms": "Ge6–O11", "group": "OH₂", "length_ang": 1.97, "bond_order": 0.43, "charge": -0.69, "hydrogen_bonds_accepted": 0, "angle_from_the_leaving_atom": 87}, {"atoms": "Ge6–O12", "group": "OH₂", "length_ang": 2.006, "bond_order": 0.4, "charge": -0.68, "hydrogen_bonds_accepted": 0, "angle_from_the_leaving_atom": 89}]}, {"point": "saddle 3", "what": "Between the two ends of its descents, H18 moves from O11 to O10 and H20 moves from O10 to O5.", "unstable_mode_per_cm": "578i", "that_mode_mostly_changes": ["O5–H20", "O10–H20"], "free_energy_at_25_C_kJ_per_mol": {"ωB97M-V": -26.4, "PBE0-D3(BJ)": -22.0, "r²SCAN-D4": -43.2, "LC-ωPBE-D3(BJ)": -23.6, "ωB97M-V in C-PCM": -22.1}, "energy_without_thermal_terms_by_ωB97M-V_kJ_per_mol": -85.0, "centre": "Ge6", "centre's_charge": 1.82, "centre's_neighbours": [{"atoms": "Ge6–O5", "group": "O(Si), which leaves", "length_ang": 1.964, "bond_order": 0.44, "charge": -0.9, "hydrogen_bonds_accepted": 1}, {"atoms": "Ge6–F7", "group": "F", "length_ang": 1.814, "bond_order": 0.54, "charge": -0.62, "hydrogen_bonds_accepted": 0, "angle_from_the_leaving_atom": 176}, {"atoms": "Ge6–F8", "group": "F", "length_ang": 1.809, "bond_order": 0.54, "charge": -0.62, "hydrogen_bonds_accepted": 0, "angle_from_the_leaving_atom": 90}, {"atoms": "Ge6–F9", "group": "F", "length_ang": 1.829, "bond_order": 0.51, "charge": -0.6, "hydrogen_bonds_accepted": 1, "angle_from_the_leaving_atom": 87}, {"atoms": "Ge6–O11", "group": "OH", "length_ang": 1.841, "bond_order": 0.64, "charge": -0.87, "hydrogen_bonds_accepted": 1, "angle_from_the_leaving_atom": 88}, {"atoms": "Ge6–O12", "group": "OH₂", "length_ang": 2.004, "bond_order": 0.4, "charge": -0.69, "hydrogen_bonds_accepted": 0, "angle_from_the_leaving_atom": 88}], "other_changing_bonds": [{"atoms": "O5–H20", "length_ang": 1.211, "bond_order": 0.41}, {"atoms": "O10–H20", "length_ang": 1.207, "bond_order": 0.42}, {"atoms": "O11–H18", "length_ang": 1.71, "bond_order": 0.11}]}, {"point": "intermediate 3", "what": "an adduct", "molecules": "GeSiH₇O₆F₃ + 2 H₂O", "free_energy_at_25_C_kJ_per_mol": {"ωB97M-V": -38.4, "PBE0-D3(BJ)": -30.3, "r²SCAN-D4": -49.3, "LC-ωPBE-D3(BJ)": -33.7, "ωB97M-V in C-PCM": -32.6}, "energy_without_thermal_terms_by_ωB97M-V_kJ_per_mol": -101.1, "centre": "Ge6", "centre's_charge": 1.83, "centre's_neighbours": [{"atoms": "Ge6–O5", "group": "OH(Si), which leaves", "length_ang": 2.02, "bond_order": 0.38, "charge": -0.85, "hydrogen_bonds_accepted": 0}, {"atoms": "Ge6–F7", "group": "F", "length_ang": 1.804, "bond_order": 0.54, "charge": -0.61, "hydrogen_bonds_accepted": 0, "angle_from_the_leaving_atom": 87}, {"atoms": "Ge6–F8", "group": "F", "length_ang": 1.803, "bond_order": 0.55, "charge": -0.61, "hydrogen_bonds_accepted": 0, "angle_from_the_leaving_atom": 173}, {"atoms": "Ge6–F9", "group": "F", "length_ang": 1.816, "bond_order": 0.52, "charge": -0.61, "hydrogen_bonds_accepted": 0, "angle_from_the_leaving_atom": 85}, {"atoms": "Ge6–O11", "group": "OH₂", "length_ang": 1.998, "bond_order": 0.41, "charge": -0.67, "hydrogen_bonds_accepted": 0, "angle_from_the_leaving_atom": 85}, {"atoms": "Ge6–O12", "group": "OH", "length_ang": 1.831, "bond_order": 0.65, "charge": -0.85, "hydrogen_bonds_accepted": 1, "angle_from_the_leaving_atom": 91}]}, {"point": "saddle 4", "what": "Between the two ends of its descents, H17 moves from O12 to O10.", "unstable_mode_per_cm": "376i", "that_mode_mostly_changes": ["O12–H17", "O10–H17"], "free_energy_at_25_C_kJ_per_mol": {"ωB97M-V": -19.1, "PBE0-D3(BJ)": -17.0, "r²SCAN-D4": -35.4, "LC-ωPBE-D3(BJ)": -18.2, "ωB97M-V in C-PCM": -15.9}, "energy_without_thermal_terms_by_ωB97M-V_kJ_per_mol": -79.7, "note": "By ωB97M-V, with the thermal terms, it lies under a neighbouring minimum, and so is no barrier from that side.", "centre": "Ge6", "centre's_charge": 1.83, "centre's_neighbours": [{"atoms": "Ge6–O5", "group": "OH(Si), which leaves", "length_ang": 2.192, "bond_order": 0.26, "charge": -0.83, "hydrogen_bonds_accepted": 0}, {"atoms": "Ge6–F7", "group": "F", "length_ang": 1.812, "bond_order": 0.55, "charge": -0.61, "hydrogen_bonds_accepted": 0, "angle_from_the_leaving_atom": 85}, {"atoms": "Ge6–F8", "group": "F", "length_ang": 1.811, "bond_order": 0.55, "charge": -0.61, "hydrogen_bonds_accepted": 0, "angle_from_the_leaving_atom": 82}, {"atoms": "Ge6–F9", "group": "F", "length_ang": 1.799, "bond_order": 0.56, "charge": -0.61, "hydrogen_bonds_accepted": 0, "angle_from_the_leaving_atom": 176}, {"atoms": "Ge6–O11", "group": "OH", "length_ang": 1.837, "bond_order": 0.63, "charge": -0.85, "hydrogen_bonds_accepted": 1, "angle_from_the_leaving_atom": 86}, {"atoms": "Ge6–O12", "group": "OH", "length_ang": 1.889, "bond_order": 0.53, "charge": -0.76, "hydrogen_bonds_accepted": 1, "angle_from_the_leaving_atom": 84}], "other_changing_bonds": [{"atoms": "O10–H17", "length_ang": 1.17, "bond_order": 0.45}, {"atoms": "O12–H17", "length_ang": 1.241, "bond_order": 0.38}]}, {"point": "intermediate 4", "what": "an adduct", "molecules": "GeSiH₆O₆F₃⁻ + H₃O⁺ + H₂O", "free_energy_at_25_C_kJ_per_mol": {"ωB97M-V": -16.0, "PBE0-D3(BJ)": -13.6, "r²SCAN-D4": -32.0, "LC-ωPBE-D3(BJ)": -14.7, "ωB97M-V in C-PCM": -11.6}, "energy_without_thermal_terms_by_ωB97M-V_kJ_per_mol": -79.2, "centre": "Ge6", "centre's_charge": 1.82, "centre's_neighbours": [{"atoms": "Ge6–O5", "group": "OH(Si), which leaves", "length_ang": 2.214, "bond_order": 0.25, "charge": -0.83, "hydrogen_bonds_accepted": 0}, {"atoms": "Ge6–F7", "group": "F", "length_ang": 1.816, "bond_order": 0.54, "charge": -0.62, "hydrogen_bonds_accepted": 0, "angle_from_the_leaving_atom": 84}, {"atoms": "Ge6–F8", "group": "F", "length_ang": 1.816, "bond_order": 0.54, "charge": -0.62, "hydrogen_bonds_accepted": 0, "angle_from_the_leaving_atom": 82}, {"atoms": "Ge6–F9", "group": "F", "length_ang": 1.801, "bond_order": 0.56, "charge": -0.62, "hydrogen_bonds_accepted": 0, "angle_from_the_leaving_atom": 176}, {"atoms": "Ge6–O11", "group": "OH", "length_ang": 1.841, "bond_order": 0.63, "charge": -0.85, "hydrogen_bonds_accepted": 1, "angle_from_the_leaving_atom": 86}, {"atoms": "Ge6–O12", "group": "OH", "length_ang": 1.869, "bond_order": 0.56, "charge": -0.79, "hydrogen_bonds_accepted": 1, "angle_from_the_leaving_atom": 85}]}, {"point": "saddle 5", "what": "Between the two ends of its descents, Ge6–O5 breaks and H24 moves from O13 to O10.", "unstable_mode_per_cm": "37i", "that_mode_mostly_changes": ["O5–Ge6"], "free_energy_at_25_C_kJ_per_mol": {"ωB97M-V": -7.7, "PBE0-D3(BJ)": -7.2, "r²SCAN-D4": -23.8, "LC-ωPBE-D3(BJ)": -4.6, "ωB97M-V in C-PCM": 1.1}, "energy_without_thermal_terms_by_ωB97M-V_kJ_per_mol": -75.7, "centre": "Ge6", "centre's_charge": 1.85, "centre's_neighbours": [{"atoms": "Ge6–O5", "group": "OH(Si), which leaves", "length_ang": 2.761, "bond_order": 0.08, "charge": -0.88, "hydrogen_bonds_accepted": 0}, {"atoms": "Ge6–F7", "group": "F", "length_ang": 1.78, "bond_order": 0.58, "charge": -0.6, "hydrogen_bonds_accepted": 0, "angle_from_the_leaving_atom": 177}, {"atoms": "Ge6–F8", "group": "F", "length_ang": 1.83, "bond_order": 0.52, "charge": -0.63, "hydrogen_bonds_accepted": 0, "angle_from_the_leaving_atom": 86}, {"atoms": "Ge6–F9", "group": "F", "length_ang": 1.828, "bond_order": 0.51, "charge": -0.6, "hydrogen_bonds_accepted": 1, "angle_from_the_leaving_atom": 85}, {"atoms": "Ge6–O11", "group": "OH", "length_ang": 1.812, "bond_order": 0.7, "charge": -0.83, "hydrogen_bonds_accepted": 1, "angle_from_the_leaving_atom": 78}, {"atoms": "Ge6–O12", "group": "OH", "length_ang": 1.822, "bond_order": 0.67, "charge": -0.8, "hydrogen_bonds_accepted": 1, "angle_from_the_leaving_atom": 75}], "other_changing_bonds": [{"atoms": "O10–H24", "length_ang": 1.382, "bond_order": 0.28}, {"atoms": "O13–H24", "length_ang": 1.087, "bond_order": 0.55}]}, {"point": "the products' complex", "molecules": "GeH₅O₃F₃ + SiH₄O₄ + H₂O", "free_energy_at_25_C_kJ_per_mol": {"ωB97M-V": -38.0, "PBE0-D3(BJ)": -32.2, "r²SCAN-D4": -49.4, "LC-ωPBE-D3(BJ)": -34.1, "ωB97M-V in C-PCM": -31.7}, "energy_without_thermal_terms_by_ωB97M-V_kJ_per_mol": -103.4, "centre": "Ge6", "centre's_charge": 1.84, "centre's_neighbours": [{"atoms": "Ge6–O5", "group": "OH(Si), which leaves", "length_ang": 3.987, "bond_order": 0, "charge": -0.87, "hydrogen_bonds_accepted": 1}, {"atoms": "Ge6–F7", "group": "F", "length_ang": 1.814, "bond_order": 0.54, "charge": -0.62, "hydrogen_bonds_accepted": 0}, {"atoms": "Ge6–F8", "group": "F", "length_ang": 1.807, "bond_order": 0.55, "charge": -0.62, "hydrogen_bonds_accepted": 0}, {"atoms": "Ge6–F9", "group": "F", "length_ang": 1.808, "bond_order": 0.55, "charge": -0.62, "hydrogen_bonds_accepted": 0}, {"atoms": "Ge6–O11", "group": "OH₂", "length_ang": 2.0, "bond_order": 0.4, "charge": -0.69, "hydrogen_bonds_accepted": 0}, {"atoms": "Ge6–O12", "group": "OH₂", "length_ang": 1.998, "bond_order": 0.4, "charge": -0.67, "hydrogen_bonds_accepted": 0}, {"atoms": "Ge6–O13", "group": "OH", "length_ang": 1.832, "bond_order": 0.63, "charge": -0.84, "hydrogen_bonds_accepted": 1}], "imaginary_modes_counted_as_real_per_cm": ["28i"]}], "barrier": {"at_25_C_kJ_per_mol": {"ωB97M-V": 50.7, "PBE0-D3(BJ)": 43.7, "r²SCAN-D4": 44.4, "LC-ωPBE-D3(BJ)": 48.8, "ωB97M-V in C-PCM": 55.7}, "range_over_the_methods_kJ_per_mol": 12.0, "that_range_as_percent_of_ωB97M-V's_barrier": 24, "by_ωB97M-V_it_runs": "from intermediate 2 to saddle 5", "its_parts_by_ωB97M-V_kJ_per_mol": {"energy_in_a_vacuum": 36.1, "the_continuum": 15.4, "zero_point_energy": -3.1, "thermal_enthalpy": -3.3, "minus_T_times_entropy": 5.6}, "the_same_rise_by_the_structures'_B3LYP-D4_kJ_per_mol": 45.3}, "rates": [{"celsius": 25, "barrier_by_ωB97M-V_kJ_per_mol": 50.7, "log10_of_the_rate_per_second_in_pure_water": {"ωB97M-V": 3.9, "PBE0-D3(BJ)": 5.1, "r²SCAN-D4": 5.0, "LC-ωPBE-D3(BJ)": 4.2, "ωB97M-V in C-PCM": 3.0}}, {"celsius": 80, "barrier_by_ωB97M-V_kJ_per_mol": 51.9, "log10_of_the_rate_per_second_in_pure_water": {"ωB97M-V": 5.2, "PBE0-D3(BJ)": 6.2, "r²SCAN-D4": 6.1, "LC-ωPBE-D3(BJ)": 5.5, "ωB97M-V in C-PCM": 4.4}}, {"celsius": 160, "barrier_by_ωB97M-V_kJ_per_mol": 53.9, "log10_of_the_rate_per_second_in_pure_water": {"ωB97M-V": 6.5, "PBE0-D3(BJ)": 7.3, "r²SCAN-D4": 7.2, "LC-ωPBE-D3(BJ)": 6.7, "ωB97M-V in C-PCM": 5.8}}], "another_path": {"mechanism": "associative: the centre takes a new group, and the bond breaks afterwards", "points": ["the reactants' complex", "saddle 1", "intermediate 1", "saddle 2", "intermediate 2", "saddle 3", "intermediate 3", {"point": "saddle 6", "what": "Between the two ends of its descents, Ge6–O5 breaks and H24 moves from O11 to O13.", "unstable_mode_per_cm": "47i", "that_mode_mostly_changes": ["O5–Ge6"], "free_energy_at_25_C_kJ_per_mol": {"ωB97M-V": -7.1, "PBE0-D3(BJ)": -1.3, "r²SCAN-D4": -19.6, "LC-ωPBE-D3(BJ)": -1.5, "ωB97M-V in C-PCM": 1.1}, "energy_without_thermal_terms_by_ωB97M-V_kJ_per_mol": -77.0, "centre": "Ge6", "centre's_charge": 1.83, "centre's_neighbours": [{"atoms": "Ge6–O5", "group": "OH(Si), which leaves", "length_ang": 2.602, "bond_order": 0.12, "charge": -0.88, "hydrogen_bonds_accepted": 0}, {"atoms": "Ge6–F7", "group": "F", "length_ang": 1.786, "bond_order": 0.57, "charge": -0.6, "hydrogen_bonds_accepted": 0, "angle_from_the_leaving_atom": 178}, {"atoms": "Ge6–F8", "group": "F", "length_ang": 1.824, "bond_order": 0.53, "charge": -0.62, "hydrogen_bonds_accepted": 0, "angle_from_the_leaving_atom": 82}, {"atoms": "Ge6–F9", "group": "F", "length_ang": 1.812, "bond_order": 0.53, "charge": -0.62, "hydrogen_bonds_accepted": 0, "angle_from_the_leaving_atom": 85}, {"atoms": "Ge6–O11", "group": "OH", "length_ang": 1.841, "bond_order": 0.63, "charge": -0.8, "hydrogen_bonds_accepted": 1, "angle_from_the_leaving_atom": 80}, {"atoms": "Ge6–O12", "group": "OH", "length_ang": 1.821, "bond_order": 0.68, "charge": -0.84, "hydrogen_bonds_accepted": 1, "angle_from_the_leaving_atom": 79}], "other_changing_bonds": [{"atoms": "O11–H24", "length_ang": 1.443, "bond_order": 0.23}, {"atoms": "O13–H24", "length_ang": 1.061, "bond_order": 0.59}]}, "the products' complex"], "barrier_at_25_C_kJ_per_mol": {"ωB97M-V": 51.3, "PBE0-D3(BJ)": 49.6, "r²SCAN-D4": 48.6, "LC-ωPBE-D3(BJ)": 51.8, "ωB97M-V in C-PCM": 55.8}}, "other_minima": [{"point": "intermediate 5", "what": "an adduct", "molecules": "GeSiH₄O₅F₃⁻ + H₃O⁺ + 2 H₂O", "free_energy_at_25_C_kJ_per_mol": {"ωB97M-V": -42.0, "PBE0-D3(BJ)": -44.9, "r²SCAN-D4": -55.2, "LC-ωPBE-D3(BJ)": -41.7, "ωB97M-V in C-PCM": -36.9}, "energy_without_thermal_terms_by_ωB97M-V_kJ_per_mol": -108.4, "centre": "Ge6", "centre's_charge": 1.87, "centre's_neighbours": [{"atoms": "Ge6–O5", "group": "O(Si), which leaves", "length_ang": 1.779, "bond_order": 0.69, "charge": -0.98, "hydrogen_bonds_accepted": 0}, {"atoms": "Ge6–F7", "group": "F", "length_ang": 1.836, "bond_order": 0.5, "charge": -0.6, "hydrogen_bonds_accepted": 1, "angle_from_the_leaving_atom": 90}, {"atoms": "Ge6–F8", "group": "F", "length_ang": 1.854, "bond_order": 0.49, "charge": -0.61, "hydrogen_bonds_accepted": 1, "angle_from_the_leaving_atom": 92}, {"atoms": "Ge6–F9", "group": "F", "length_ang": 1.77, "bond_order": 0.61, "charge": -0.58, "hydrogen_bonds_accepted": 0, "angle_from_the_leaving_atom": 115}, {"atoms": "Ge6–O13", "group": "OH", "length_ang": 1.792, "bond_order": 0.73, "charge": -0.83, "hydrogen_bonds_accepted": 1, "angle_from_the_leaving_atom": 124}]}], "net_reaction": {"about": "That bond's reaction with the neutral reagent, between separate molecules in the continuum with no explicit water, each at 1 mol/L but for water, which is pure. Against eight measured equilibria, ωB97M-V's net reactions are 28 kJ/mol (109%) too favourable for the four in which HF replaces a borate's OH, and 6 (47%) off on average for the rest.", "smiles": "O + O[Si](O)(O)[O][Ge]([F])([F])[F] >> O[Si](O)(O)O + [OH][Ge]([F])([F])[F]", "free_energy_at_25_C_kJ_per_mol": {"ωB97M-V": -10.5, "PBE0-D3(BJ)": -10.7, "r²SCAN-D4": -11.2, "LC-ωPBE-D3(BJ)": -8.7, "CCSD(T)": -9.9, "ωB97M-V in C-PCM": -5.4}, "energy_without_thermal_terms_by_ωB97M-V_kJ_per_mol": 7.1}, "other_saddles_or_held_points": {"about": "These are the structures' own B3LYP-D4 energies, with no thermal terms, above the reactants' complex. None is on the paths above.", "list": [{"between": ["intermediate 2", "an adduct"], "is_a_saddle": true, "energy_kJ_per_mol": -50.1, "changing_bonds_ang": ["O–H 1.25", "O–H 1.17"]}, {"between": ["intermediate 3", "an adduct"], "is_a_saddle": true, "energy_kJ_per_mol": -35.5, "changing_bonds_ang": ["O–H 1.20", "O–H 1.22"]}, {"between": ["intermediate 5", "an adduct"], "is_a_saddle": true, "energy_kJ_per_mol": -32.6, "changing_bonds_ang": ["Ge–O 3.17"]}, {"between": ["intermediate 5", "intermediate 2"], "is_a_saddle": true, "energy_kJ_per_mol": -22.6, "changing_bonds_ang": ["Ge–O 3.28", "O–H 1.45", "O–H 1.05"]}, {"between": ["the products' complex", "an adduct"], "is_a_saddle": true, "energy_kJ_per_mol": -3.5, "changing_bonds_ang": ["O–Ge 3.05"]}, {"between": ["the reactants' complex", "intermediate 5"], "is_a_saddle": false, "energy_kJ_per_mol": 15.5, "changing_bonds_ang": ["Ge–O 3.46"]}]}, "starts_in_the_search": 9500, "series": ["MF₃–OSi(OH)₃, in which what changes is the element M", "GeF₃–OSi(OH)₃ with each etchant"], "structures_ang": {"the separate cluster": ["O -0.431 0.231 -1.640", "Si -0.932 0.560 -0.124", "O -2.371 -0.083 0.269", "O -1.135 2.136 0.207", "O 0.266 -0.069 0.822", "Ge 1.712 -0.985 0.685", "F 2.953 -0.177 -0.208", "F 1.483 -2.523 -0.072", "F 2.355 -1.295 2.256", "H -0.976 0.481 -2.401", "H -2.523 -1.032 0.142", "H -0.402 2.755 0.065"], "the reactants' complex": ["O 0.434 1.678 -2.005", "Si 0.080 0.266 -1.308", "O 1.310 -0.227 -0.350", "O -0.312 -0.776 -2.485", "O -1.263 0.435 -0.325", "Ge -1.654 0.632 1.331", "F -0.745 -0.375 2.409", "F -1.454 2.251 1.906", "F -3.317 0.244 1.596", "O 1.962 1.734 1.553", "O 0.993 3.589 -0.227", "O 0.767 -2.598 0.724", "O -0.836 -3.251 -1.472", "H 0.633 2.449 -1.398", "H 1.190 -1.116 0.099", "H -0.534 -1.702 -2.212", "H 1.791 0.963 0.968", "H 1.406 1.583 2.333", "H 0.182 3.997 0.113", "H 1.329 3.024 0.514", "H 0.202 -2.423 1.493", "H 0.160 -2.954 0.036", "H -0.545 -4.012 -1.999", "H -1.778 -3.411 -1.295"], "saddle 1": ["O -1.321 -1.485 -1.670", "Si -1.015 -0.860 -0.205", "O -2.200 -1.339 0.777", "O 0.446 -1.275 0.408", "O -1.020 0.801 -0.357", "Ge -0.061 2.201 -0.139", "F 0.675 2.750 -1.604", "F -1.056 3.516 0.387", "F 1.195 2.079 1.046", "O 2.176 -0.054 -1.211", "O 0.759 -0.288 3.022", "O -1.956 -0.582 3.314", "O 0.568 -0.574 -3.421", "H -0.709 -1.211 -2.397", "H -2.168 -1.061 1.738", "H 1.221 -0.923 -0.113", "H 3.104 -0.325 -1.275", "H 1.782 -0.226 -2.096", "H 1.018 0.636 2.878", "H 0.757 -0.678 2.119", "H -2.385 0.271 3.486", "H -0.984 -0.393 3.326", "H 0.873 -1.199 -4.098", "H 0.303 0.221 -3.913"], "intermediate 1": ["O -1.570 0.496 -1.882", "Si -0.169 1.295 -1.672", "O 0.106 2.005 -3.116", "O -0.242 2.449 -0.514", "O 1.020 0.229 -1.301", "Ge 2.327 -0.009 -0.151", "F 3.658 0.528 -1.232", "F 2.991 -1.646 -0.133", "F 2.737 1.277 0.992", "O -2.352 -0.656 0.461", "O -0.740 1.057 1.826", "O 1.157 -0.656 1.282", "O -0.416 -2.640 0.549", "H -1.947 0.047 -1.084", "H 0.944 2.471 -3.257", "H -0.411 2.133 0.403", "H -1.802 -1.471 0.522", "H -3.268 -0.932 0.617", "H -0.950 1.367 2.720", "H -1.500 0.500 1.524", "H 0.614 -1.462 1.015", "H 0.487 0.030 1.604", "H -0.201 -3.013 -0.322", "H -0.473 -3.400 1.150"], "saddle 2": ["O 3.699 -0.163 0.236", "Si 2.087 -0.262 0.494", "O 1.734 0.483 1.895", "O 1.732 -1.870 0.497", "O 1.223 0.323 -0.741", "Ge -0.098 1.349 -1.324", "F -1.556 2.284 -0.920", "F 0.864 2.852 -1.090", "F 0.005 1.326 -3.080", "O -2.881 -0.137 0.816", "O -1.306 -0.165 -1.296", "O -0.744 1.404 1.744", "O -0.277 -2.520 -1.251", "H 4.136 0.692 0.360", "H 0.811 0.847 1.957", "H 2.168 -2.464 1.126", "H -3.753 0.281 0.718", "H -3.052 -1.009 1.208", "H -0.870 -1.094 -1.316", "H -1.960 -0.162 -0.531", "H -1.547 0.883 1.525", "H -1.009 2.335 1.716", "H 0.104 -2.785 -2.103", "H 0.490 -2.428 -0.638"], "intermediate 2": ["O 0.583 -1.710 -2.867", "Si 0.916 -0.471 -1.851", "O 2.522 -0.152 -1.924", "O -0.002 0.787 -2.392", "O 0.434 -0.727 -0.336", "Ge 1.082 -0.539 1.348", "F 1.474 -0.214 3.087", "F 1.757 -2.206 1.457", "F 2.680 0.163 0.813", "O -2.733 -0.380 0.770", "O -0.657 -1.208 1.989", "O 0.355 1.330 1.380", "O -1.520 1.786 -0.375", "H 1.138 -2.503 -2.830", "H 2.914 0.084 -1.061", "H 0.056 1.076 -3.315", "H -2.424 0.415 0.271", "H -1.503 -0.883 1.489", "H -0.798 -1.064 2.941", "H -3.026 -1.014 0.097", "H -0.400 1.553 0.741", "H 0.103 1.639 2.266", "H -1.067 1.560 -1.223", "H -1.886 2.679 -0.475"], "saddle 3": ["O -0.059 -1.800 -2.702", "Si 0.513 -0.579 -1.789", "O 2.139 -0.576 -1.867", "O -0.173 0.796 -2.365", "O -0.014 -0.693 -0.235", "Ge 0.892 -0.283 1.458", "F 1.704 0.205 3.005", "F 2.019 -1.676 1.206", "F 1.994 0.816 0.497", "O -2.172 -1.495 0.448", "O -0.412 -1.262 2.312", "O -0.262 1.348 1.614", "O -0.696 2.745 -0.497", "H 0.296 -2.694 -2.582", "H 2.573 -0.049 -1.170", "H -0.018 1.064 -3.284", "H -2.859 -0.808 0.401", "H -1.831 -1.501 1.389", "H -0.374 -1.132 3.272", "H -1.143 -1.074 -0.021", "H -0.417 1.908 0.768", "H -1.138 1.133 1.978", "H -0.508 2.138 -1.251", "H -0.056 3.469 -0.583"], "intermediate 3": ["O -1.137 -0.477 2.860", "Si 0.354 -0.159 2.286", "O 1.204 -1.471 2.734", "O 0.987 1.236 2.821", "O 0.343 -0.045 0.616", "Ge -0.211 1.597 -0.422", "F 0.947 1.075 -1.702", "F -0.871 2.936 -1.431", "F -1.479 1.796 0.862", "O -0.613 -1.426 -2.958", "O -1.541 0.395 -1.303", "O 0.968 2.621 0.534", "O 0.914 -2.067 -0.761", "H -1.836 0.147 2.610", "H 2.167 -1.469 2.625", "H 1.105 1.912 2.100", "H -0.131 -1.079 -3.727", "H -1.276 -2.038 -3.319", "H 0.397 -1.982 -1.596", "H -2.113 -0.076 -0.672", "H 0.566 -0.899 0.048", "H 1.833 2.654 0.095", "H 0.612 -2.890 -0.345", "H -1.188 -0.289 -1.956"], "saddle 4": ["O -2.181 -1.267 -0.373", "Si -1.903 0.110 0.445", "O -0.739 -0.005 1.573", "O -3.365 0.476 1.046", "O -1.345 1.332 -0.560", "Ge 0.727 1.549 -1.242", "F 0.426 3.328 -1.075", "F -0.074 1.574 -2.866", "F 2.381 1.745 -1.921", "O 2.140 -1.812 -0.065", "O 1.203 1.381 0.525", "O 0.700 -0.339 -1.317", "O 0.697 -2.322 2.021", "H -1.438 -1.630 -0.882", "H 0.086 0.524 1.341", "H -3.458 1.226 1.653", "H 1.474 -1.071 -0.679", "H 1.617 -2.058 0.777", "H 0.162 -3.124 1.914", "H 1.286 2.259 0.929", "H 0.554 -0.675 -2.214", "H -1.957 1.722 -1.207", "H 0.063 -1.570 1.954", "H 2.945 -1.350 0.223"], "intermediate 4": ["O -2.144 -1.273 -0.366", "Si -1.893 0.110 0.452", "O -0.724 0.013 1.579", "O -3.360 0.443 1.062", "O -1.360 1.341 -0.551", "Ge 0.729 1.546 -1.256", "F 0.424 3.326 -1.071", "F -0.093 1.601 -2.874", "F 2.378 1.765 -1.946", "O 2.125 -1.838 -0.042", "O 1.213 1.388 0.514", "O 0.701 -0.322 -1.331", "O 0.683 -2.312 1.995", "H -1.392 -1.611 -0.878", "H 0.100 0.542 1.334", "H -3.468 1.197 1.661", "H 1.527 -1.138 -0.627", "H 1.574 -2.073 0.806", "H 0.135 -3.104 1.876", "H 1.295 2.269 0.912", "H 0.527 -0.646 -2.228", "H -1.971 1.706 -1.213", "H 0.061 -1.547 1.944", "H 2.935 -1.383 0.247"], "saddle 5": ["O -1.519 1.011 2.048", "Si -1.702 1.231 0.452", "O -2.504 2.619 0.142", "O -2.574 0.056 -0.298", "O -0.187 1.148 -0.171", "Ge 1.950 -0.204 0.938", "F 3.334 -1.121 1.580", "F 2.825 1.403 0.895", "F 0.849 -1.662 0.861", "O -1.133 -2.184 -0.908", "O 1.035 0.326 2.410", "O 2.171 -0.342 -0.866", "O 0.434 -1.170 -2.515", "H -0.611 0.695 2.309", "H -2.266 3.421 0.631", "H -3.540 0.037 -0.214", "H -0.515 -2.168 -0.145", "H -1.779 -1.464 -0.709", "H 1.171 -0.829 -1.872", "H 1.422 1.154 2.739", "H -0.057 1.110 -1.131", "H 2.665 0.424 -1.200", "H 0.830 -1.838 -3.101", "H -0.298 -1.655 -1.875"], "the products' complex": ["O -1.840 -0.867 3.335", "Si -1.517 -0.363 1.818", "O -0.243 0.635 1.719", "O -2.913 0.376 1.410", "O -1.155 -1.628 0.814", "Ge 1.829 -0.333 -1.492", "F 1.492 -0.809 -3.209", "F 3.302 -1.379 -1.461", "F 2.758 1.138 -1.984", "O -0.270 2.705 -0.111", "O 0.108 0.673 -1.657", "O 0.724 -1.924 -1.002", "O 1.847 0.036 0.303", "H -1.141 -1.309 3.840", "H 0.572 0.367 1.188", "H -2.986 0.790 0.537", "H -1.121 3.146 -0.265", "H -0.393 2.172 0.706", "H -0.120 0.885 -2.578", "H -1.763 -2.383 0.762", "H 0.005 -1.785 -0.312", "H 0.302 -2.333 -1.777", "H 2.548 0.674 0.510", "H -0.026 1.516 -1.094"], "saddle 6": ["O -1.348 1.208 2.174", "Si -1.557 0.825 0.613", "O -2.667 1.799 -0.080", "O -2.101 -0.708 0.327", "O -0.065 0.871 -0.072", "Ge 1.845 -0.298 1.252", "F 3.193 -1.069 2.134", "F 2.877 0.903 0.346", "F 0.536 -1.359 1.921", "O -0.169 0.086 -2.756", "O 1.801 -1.373 -0.242", "O 1.316 0.976 2.441", "O -0.392 -2.041 -1.235", "H -0.397 1.157 2.463", "H -2.649 2.749 0.117", "H -3.049 -0.910 0.351", "H -0.908 0.437 -3.279", "H 0.608 0.135 -3.336", "H -1.101 -1.697 -0.614", "H 2.337 -0.994 -0.958", "H 0.002 0.688 -1.038", "H 1.746 1.823 2.238", "H -0.396 -1.383 -1.997", "H 0.537 -1.825 -0.770"], "intermediate 5": ["O 1.860 0.310 -1.168", "Si 2.003 -0.734 0.102", "O 2.271 -2.272 -0.377", "O 3.278 -0.198 0.966", "O 0.604 -0.599 0.907", "Ge -0.978 -1.409 0.981", "F -1.726 0.096 1.720", "F -0.295 -2.982 0.276", "F -1.317 -2.273 2.488", "O -0.068 2.114 -1.143", "O -2.140 0.880 -1.926", "O -0.572 2.506 1.325", "O -2.197 -1.329 -0.330", "H 2.615 0.476 -1.754", "H 1.479 -2.843 -0.328", "H 3.646 -0.763 1.662", "H -0.922 1.627 -1.483", "H 0.689 1.455 -1.195", "H -2.945 1.400 -1.776", "H -2.220 0.086 -1.339", "H -0.225 2.311 -0.140", "H 0.228 2.601 1.866", "H -2.109 -2.100 -0.915", "H -0.960 1.638 1.579"]}, "run_times": ["search by a learned potential (OrbMol-v2) plus a model of solvation (24 atoms): 852 s on 32 vCPUs (AMD EPYC).", "convergence of saddles, with the descents to their ends, by B3LYP-D4 in C-PCM water, in PySCF, 12 runs (24 atoms): 297 to 898 s each on 8 vCPUs (AMD EPYC, Intel Xeon).", "relaxation of the lowest candidates by B3LYP-D4 in C-PCM water, in PySCF, 9 runs (12 to 24 atoms): 189 to 898 s each on 8 vCPUs (AMD EPYC, Intel Xeon).", "vibrations by B3LYP-D4 in C-PCM water, in PySCF, 15 runs (12 to 24 atoms): 109 to 2,275 s each on 16 vCPUs (AMD EPYC, Intel Xeon).", "def2-TZVPD single points in PySCF, in four functionals in SMD water, and in ωB97M-V also in C-PCM and a vacuum, 18 runs (24 atoms): 445 to 872 s each on 8 vCPUs (AMD EPYC, Intel Xeon).", "search by a learned potential (OrbMol-v2) plus a model of solvation, 2 runs (12 atoms): 94 to 287 s each on 16 vCPUs (AMD EPYC, Intel Xeon).", "relaxation of the lowest candidates by B3LYP-D4 in C-PCM water, in PySCF, 4 runs (3 to 12 atoms): 17 to 133 s each on 4 vCPUs (AMD EPYC).", "vibrations by B3LYP-D4 in C-PCM water, in PySCF, 4 runs (3 to 12 atoms): 7 to 235 s each on 4 vCPUs (AMD EPYC, Intel Xeon).", "search by a learned potential (OrbMol-v2) plus a model of solvation, 3 runs (3 to 9 atoms): 10 to 208 s each on 4 vCPUs (AMD EPYC).", "def2-TZVPD single points in PySCF, in four functionals in SMD water, and in ωB97M-V also in C-PCM and a vacuum, 5 runs (3 to 12 atoms): 18 to 450 s each on 4 vCPUs (AMD EPYC, Intel Xeon)."]}